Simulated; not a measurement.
{"formula": "Co3Fe4(PO4)6", "space_group": "P-1", "property": "relaxed structure and formation energy", "method": {"name": "r²SCAN+U (U = 2.3 eV on Co and 2.5 eV on Fe)", "program": "dft", "known_error": "On oxides and halides with a U in our tests, it missed measured formation enthalpies by 0.03 eV per atom and volumes by 1% on average. Its competing phases and elements may have used any of our builds. Put on one zero, their energies agreed within 0.13 meV per atom in nine of ten, but about one magnetic run in fifty ended in another state."}, "notes": ["A learned potential took the relaxation's first steps, and DFT finished it. No distortion of lower symmetry was looked for, except any that an order of spins or orbitals brings, so the crystal may be unstable against one.", "The hull is built from a list of measured and predicted phases of these elements, in the same method. Most of those were relaxed by a learned potential and then loosely by DFT, which in a few left the potential's cell as it was.", "The energies of the metals with a U, and of O₂, F₂ and Cl₂, each have a shift that is fitted to measured formation enthalpies.", "A label such as Co1 counts that element's sites, in the structure's order.", "The formation energy is relative to Co's fitted energy, Fe's fitted energy, black P (measured enthalpies usually start from red P or else from white P, which lies higher) and O₂'s fitted energy.", "Our list of phases has no other structure of this formula, so none was compared.", "Its gap is called direct or indirect in the zone of the magnetic cell, which is twice as large as the crystal's primitive cell and folds its bands.", "In our tests on oxides, the gap in r²SCAN with a U missed measured ones by 0.5 eV on average, and was about as often too wide as too narrow.", "r²SCAN+U can choose the wrong magnetic order, or give one to a crystal that really has none."], "caution": "Some of these results are doubtful; see the notes after them.", "values": {"formation_energy_eV_per_atom": -2.157, "energy_above_hull_meV_per_atom": 0, "band_gap_eV": 1.93, "gap_is_direct": false, "least_direct_gap_eV": 1.95, "density_g_per_cm3": 3.93, "volume_Å3_per_atom": 11.07, "magnetic_order": "antiferromagnetic", "kind_of_order_is_decided_in_this_method": true, "net_moment_μB_per_formula_unit": 0.0, "dimensions_of_bonding": 3, "is_polar": false, "nearest_neighbours_Å": {"P–O": 1.49, "Fe–O": 1.87, "Co–O": 2.0}, "neighbours": {"Co1": "6 O (2 at 2.04, 2 at 2.19 and 2 at 2.20 Å) [CoO₆ octahedron, angles 84 to 96°]", "Co2": "5 O at 2.00 to 2.15 Å [distorted CoO₅ trigonal bipyramid]", "Fe1 and Fe2": "6 O at 1.87 to 2.19 Å [FeO₆ octahedron, uneven bonds, angles 74 to 107°]", "P1, P2 and P3": "4 O at 1.49 to 1.56 Å", "O1, O4, O6, O10 and O12": "1 P at 1.55 to 1.56 Å, 1 Fe at 2.00 to 2.10 Å and 1 Co at 2.03 to 2.19 Å", "O2 and O9": "1 P at 1.56 Å and 2 Fe at 2.03 to 2.19 Å", "O3": "1 P at 1.49 Å and 1 Co at 2.04 Å (P–O–Co 157°)", "O5, O7 and O11": "1 P at 1.51 to 1.53 Å and 1 Fe at 1.87 to 1.93 Å (P–O–Fe 144 to 152°)", "O8": "1 P at 1.55 Å and 2 Co at 2.00 and 2.20 Å"}, "shortest_distances_of_other_pairs_Å": {"Fe–Fe": 3.12, "Co–Fe": 3.16, "Co–Co": 3.6}, "lowest_mixture_of_other_formulas": [{"formula": "FePO4", "space_group": "P-1", "share_of_atoms": 0.649, "formation_energy_eV_per_atom": -2.197, "structure_is_from": "the Materials Project"}, {"formula": "Co3(PO4)2", "space_group": "P2_1/c", "share_of_atoms": 0.351, "formation_energy_eV_per_atom": -2.041, "structure_is_from": "the Materials Project"}], "energy_above_that_mixture_meV_per_atom": -15}, "measured": ["Measured at an unlisted temperature: a = 6.342 Å, b = 7.910 Å, c = 9.288 Å, α = 104.67°, β = 108.49° and γ = 101.52° (Zhurnal Neorganicheskoi Khimii 45, 1633, 2000; COD 1525648). The relaxed volume is 0.6% larger. In the measured cell, the relaxed fractional coordinates put every atom within 0.10 Å of its measured place.", "Measured: volume 11.00 Å³/atom (diffraction)."], "structure": {"cell": {"a": 6.354, "b": 7.927, "c": 9.314, "alpha": 104.48, "beta": 108.65, "gamma": 101.6}, "sites": [["Co", "1a", 0, 0, 0], ["Co", "2i", 0.2931, 0.8099, 0.2895], ["Fe", "2i", 0.0469, 0.7243, 0.5281], ["Fe", "2i", 0.3827, 0.4515, 0.1144], ["P", "2i", 0.0899, 0.5919, 0.8317], ["P", "2i", 0.2264, 0.1483, 0.7709], ["P", "2i", 0.3927, 0.2253, 0.3681], ["O", "2i", 0.0157, 0.1892, 0.6614], ["O", "2i", 0.0616, 0.5479, 0.6526], ["O", "2i", 0.1095, 0.7847, 0.9152], ["O", "2i", 0.1246, 0.5391, 0.1629], ["O", "2i", 0.2108, 0.9498, 0.7078], ["O", "2i", 0.2267, 0.1979, 0.9438], ["O", "2i", 0.2483, 0.2737, 0.4648], ["O", "2i", 0.2657, 0.0355, 0.2349], ["O", "2i", 0.309, 0.538, 0.9148], ["O", "2i", 0.373, 0.7746, 0.51], ["O", "2i", 0.4475, 0.3657, 0.2888], ["O", "2i", 0.4555, 0.2671, 0.7751]], "relaxed_in": "r²SCAN+U (U = 2.3 eV on Co and 2.5 eV on Fe)", "before_relaxation": {"source": "a measured one from the Crystallography Open Database", "space_group": "P-1", "cell": {"a": 6.342, "b": 7.91, "c": 9.288, "alpha": 104.67, "beta": 108.49, "gamma": 101.52}, "sites": [["Co", "1a", 0, 0, 0], ["Co", "2i", 0.2876, 0.8095, 0.2884], ["Fe", "2i", 0.0461, 0.7214, 0.5273], ["Fe", "2i", 0.3836, 0.4526, 0.1154], ["P", "2i", 0.088, 0.5935, 0.8313], ["P", "2i", 0.227, 0.1487, 0.7686], ["P", "2i", 0.39, 0.2278, 0.3696], ["O", "2i", 0.004, 0.19, 0.653], ["O", "2i", 0.064, 0.545, 0.647], ["O", "2i", 0.12, 0.789, 0.92], ["O", "2i", 0.122, 0.543, 0.164], ["O", "2i", 0.211, 0.948, 0.703], ["O", "2i", 0.234, 0.197, 0.949], ["O", "2i", 0.256, 0.28, 0.468], ["O", "2i", 0.271, 0.036, 0.244], ["O", "2i", 0.313, 0.537, 0.916], ["O", "2i", 0.369, 0.775, 0.511], ["O", "2i", 0.453, 0.366, 0.287], ["O", "2i", 0.463, 0.27, 0.78]]}}, "notes_on_the_results": {"notes": ["Through its 6 O, Co1 shares corners with 2 Co (Co–O–Co 118°), 2 Fe and 6 P. Through its 5 O, Co2 shares edges with 2 Fe, and corners with 1 Co (Co–O–Co 118°) and 5 P. Through its 6 O, Fe1 shares edges with 1 Co and 1 Fe, and corners with 6 P. Through its 6 O, Fe2 shares edges with 1 Co and 1 Fe, and corners with 1 Co and 6 P. Through its 4 O, P1 shares corners with 2 Co and 5 Fe. Through its 4 O, P2 shares corners with 3 Co and 4 Fe. Through its 4 O, P3 shares corners with 3 Co and 3 Fe.", "The FePO₄ in the mixture lies 17 meV per atom below a measured form, which is in space group P3_121 (COD 1518115).", "The relaxed crystal is itself among the listed phases, one from the Materials Project, and the Materials Project or the COD lists a sample in its space group.", "Occupations of the d shells' natural orbitals, out of 1 for each spin, with U = 2.3 eV on Co and 2.5 eV on Fe: Co1, majority 1.00 × 3, 0.99 × 2 and minority 1.00, 0.99, 0.10, 0.08, 0.03; Co2, majority 1.00 × 2, 0.99 × 3 and minority 1.00, 0.99, 0.11, 0.07, 0.06; Fe1, majority 1.00 × 2, 0.99 × 3 and minority 0.23, 0.21, 0.11, 0.09, 0.08; Fe2, majority 1.00 × 3, 0.99 × 2 and minority 0.22, 0.21, 0.12, 0.10, 0.07.", "The electrons with a U may settle in several states, and this is the lowest that a search found in this cell."]}, "run_times": {"relaxation_and_ground_state": ["The learned potential PET-OMat, first guess at the structure, which DFT may not use (37 atoms): 13 s on 4 vCPUs (AMD EPYC).", "r²SCAN+U single point, 64 runs: from 10 s (37 atoms, 36 k-points, light settings) to 2.0 min (74 atoms, 48 k-points, spin-polarised) on 16 vCPUs (AMD EPYC), summing to 29 min.", "r²SCAN+U search for the lowest filling of the orbitals (37 atoms, 8 k-points, spin-polarised, light settings): 10 min on 4 vCPUs (AMD EPYC).", "r²SCAN+U search for the lowest filling of the orbitals (74 atoms, 4 k-points, spin-polarised, light settings): 45 s on 16 vCPUs (AMD EPYC).", "r²SCAN+U relaxation, 2 runs (spin-polarised): 43 s (37 atoms, 36 k-points, 6 steps) and 59 s (74 atoms, 18 k-points, 5 steps) on 16 vCPUs (AMD EPYC).", "r²SCAN+U single point with band energies, 2 runs (74 atoms, 48 k-points, spin-polarised): 2.3 min (bands at 65 k-points) and 2.4 min (bands at 60 k-points) on 16 vCPUs (AMD EPYC).", "Together these used 10 vCPU-hours."]}}